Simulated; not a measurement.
{"formula": "LiPaVS4", "space_group": "Imma", "property": "effective masses", "method": {"name": "r²SCAN without spin–orbit coupling or phonons, as the bare bands' conductivity masses, averaged over each edge's carriers at 300 K", "program": "The DFT code and BoltzTraP2 26.3.1"}, "notes": ["A carrier's mass is the harmonic mean over directions.", "The distance to the next band is the least at one k-point, among the states within 0.1 eV of the edge.", "The moments are held in their order, which a real crystal may have lost at 300 K. Another order, even of nearly the same energy, can halve or double a heavy mass.", "In reality an actinide's 5f bands are much changed by spin–orbit coupling and by correlation, which are left out, so the figures for any edge that is made of them are only a rough guide.", "Coordinates of k are in the reciprocal axes of the conventional cell.", "The remaining notes are on the crystal's structure and ground state.", "Few compounds of Pa have been made, so a missing competing phase is likelier than usual.", "With spin–orbit coupling a gap in r²SCAN is usually too narrow, so it needn't be nearer the real one than the gap without.", "r²SCAN can choose the wrong magnetic order, or give one to a crystal that really has none."], "caution": "Some of these results are doubtful; see the notes after them.", "structure": {"cell": {"a": 7.305, "b": 8.141, "c": 10.044}, "sites": [["Li", "4e", 0, 0.25, 0.6525], ["Pa", "4a", 0, 0, 0], ["V", "4c", 0.25, 0.25, 0.25], ["S", "8h", 0, 0.036, 0.2577], ["S", "8i", 0.2396, 0.25, 0]], "relaxed_in": "r²SCAN", "starting_structure": "a calculated one from the Alexandria database"}, "values": {"electron_mass_mₑ": 5.8, "electron_masses_by_direction_mₑ": {"along b": 3.4, "along a": 5.0, "along c": 44}, "electron_density_of_states_mass_mₑ": 6.8, "effective_density_of_conduction_states_at_300_K_per_cm3": 4.5e+20, "conduction_bottom_at": "Γ", "distance_to_the_next_conduction_band_of_its_spin_eV": 0.03, "hole_mass_mₑ": 4.5, "hole_masses_by_direction_mₑ": {"along a": 1.8, "along b": 13, "along c": 21}, "hole_density_of_states_mass_mₑ": 7.7, "effective_density_of_valence_states_at_300_K_per_cm3": 5.3e+20, "valence_top_at": "zone-boundary point k = (0.5, 0, 0.5)", "distance_to_the_next_valence_band_of_its_spin_eV": 0.06}, "ground_state": {"method": "r²SCAN", "program": "dft", "energy_above_hull_meV_per_atom": 0, "magnetic_order": "antiferromagnetic"}, "notes_on_the_results": {"notes": ["HSE06 puts the valence top at zone-boundary point k = (0.5, 0.5, 0), so the holes' masses may differ from these.", "The gap of these bands, 0.64 eV, is well under HSE06's, 1.82, but HSE06 can overstate the gaps of such compounds, so either may be the nearer.", "The remaining notes are on the crystal's structure and ground state.", "Without a U, the gap in r²SCAN of a compound with moments on an open d shell can be several times too narrow."], "on_the_method": {"known_error": "We have no test on magnets or on bands as narrow as its electrons' and holes', whose masses depend strongly on the functional, and whose real carriers often hop as small polarons."}}, "run_times": {"this_property": ["r²SCAN single point with band energies, 5 runs (14 atoms, 5×5×5 k-mesh, spin-polarised): from 25 s (bands at 297 k-points) to 48 s (bands at 320 k-points) on 16 vCPUs (Intel Xeon), summing to 3.0 min.", "BoltzTraP2, band interpolation and Boltzmann transport (14 atoms, 22 bands, 583 irreducible k-points): 9 s on 4 vCPUs (AMD EPYC).", "Together these used 49 vCPU-minutes."]}}